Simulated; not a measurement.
{"formula": "ThAgPO", "space_group": "P4/nmm", "property": "elastic stiffness", "method": {"name": "r²SCAN, from the stresses under strains of about 1% with the atoms relaxed, at 0 K", "program": "dft", "known_error": "In our tests of r²SCAN on semiconductors and insulators without moments, the bulk modulus was typically 6% from the measured one (167 crystals), and the shear modulus 4%, mostly too high (57)."}, "notes": ["The constants are the independent ones, in Voigt's notation, with x along a and y in the plane of a and b.", "The first three moduli are a polycrystal's, as Hill's means of Reuss's and Voigt's bounds, and they give the sound speeds and the Debye temperature. The hydrostatic bulk modulus is a single crystal's, in the limit of zero pressure. The minimum conductivity is Cahill's estimate of what vibrations alone would carry in the same solid fully disordered, at high temperature, and isn't the crystal's.", "An elastically stable crystal can still have unstable vibrations.", "The values leave out spin–orbit coupling.", "The remaining notes are on the crystal's structure and ground state.", "r²SCAN puts Cu's and Ag's filled d levels too high, so such a compound's gap is typically 0.6 to 1.1 eV too narrow, and can close."], "values": {"bulk_modulus_GPa": 127, "shear_modulus_GPa": 65.9, "young_modulus_GPa": 168, "poisson_ratio": 0.28, "elastically_stable": true, "elastic_constants_GPa": {"C11": 250, "C12": 88.1, "C13": 85.1, "C33": 156, "C44": 62.6, "C66": 78.7}, "density_g_per_cm3": 9.2, "hydrostatic_bulk_modulus_GPa": 123, "bulk_modulus_bounds_GPa": [123, 130], "shear_modulus_bounds_GPa": [64.5, 67.2], "universal_anisotropy_index": 0.27, "bulk_over_shear_modulus": 1.92, "young_moduli_along_x_y_z_GPa": [195, 195, 113], "linear_compressibilities_along_x_y_z_per_TPa": [1.85, 1.85, 4.4], "longitudinal_sound_speed_km_per_s": 4.83, "transverse_sound_speed_km_per_s": 2.68, "mean_sound_speed_km_per_s": 2.98, "debye_temperature_K": 342, "minimum_lattice_thermal_conductivity_W_per_m_K": 0.84}, "structure": {"origin_choice": 2, "cell": {"a": 3.973, "c": 8.843}, "sites": [["Th", "2c", 0.25, 0.25, 0.3467], ["Ag", "2a", 0.75, 0.25, 0], ["P", "2c", 0.25, 0.25, 0.7989], ["O", "2b", 0.75, 0.25, 0.5]], "relaxed_in": "r²SCAN", "starting_structure": "a calculated one from the Materials Project"}, "ground_state": {"method": "r²SCAN", "program": "dft", "energy_above_hull_meV_per_atom": 0, "magnetic_order": "none"}, "run_times": {"this_property": ["r²SCAN relaxation in a fixed cell for the elastic constants, 4 runs (8 atoms, 2,312 k-points): from 84 s (5 steps) to 2.3 min (6 steps) on 16 vCPUs (AMD EPYC), summing to 7.4 min."]}}